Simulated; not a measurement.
{"formula": "RbTl(H2PO4)2", "space_group": "P2_1", "property": "orbital make-up of the electronic states", "method": {"name": "r²SCAN, with Löwdin's projections of the states", "program": "our DFT code", "known_error": "In our tests on 61 crystals, our DFT code and VASP agreed within 0.05 eV on a centre and 1 point on a share nine times in ten, but another choice of orbitals often changes a share by 10 to 60% of itself, and typically moves a centre by 0.1 eV, or by 0.3 for an early metal's d and 0.7 for a metal's p."}, "notes": ["Our DFT code projects the states on free atoms' orbitals, made orthogonal by Löwdin's method, and our own script averages over energy, so counts and shares are approximate.", "A shell's centre is the mean energy of the middle 80% of its filled states, over all its element's atoms, and its marks are the means around their 10% and 90% points. Its count includes its share of the bonds, so a formally empty shell has one too.", "What a shell has below the lowest energy that is counted, as in the 2s bands of N, O and F, is left out, so its count can be short.", "Energies are from the valence-band top, and states are counted down to −12 eV, or −17 for Rb 4p and Tl 6s. A shell may have gaps between its marks, so its centre is a mean and needn't be a level. Weight in a distant band can pull a mark far out, and the centre too.", "The shares of the highest filled and the lowest empty state are means over any states that are degenerate with them. Those within 0.3 eV can differ, since a flatter band nearby can outweigh that state.", "The rest of the states lies in shells that aren't named, such as most elements' outer s, or in no orbital, as between the atoms. Most metals' empty p shells aren't projected on, so their neighbours' counts and shares take in part of that weight.", "These states are calculated without spin–orbit coupling, which would split Rb 4p and Tl 6p.", "The remaining notes are on the crystal's structure and ground state.", "The gap in r²SCAN is typically 20 to 30% too narrow, by our tests.", "With spin–orbit coupling a gap in r²SCAN is usually too narrow, so it needn't be nearer the real one than the gap without."], "values": {"filled_shells": {"Rb 4p": {"electrons_per_atom": 6.0, "centre_eV": -8.21, "lower_mark_eV": -8.3, "upper_mark_eV": -8.0}, "Tl 6s": {"electrons_per_atom": 1.9, "centre_eV": -2.05, "lower_mark_eV": -4.6, "upper_mark_eV": -0.2}, "Tl 6p": {"electrons_per_atom": 0.4, "centre_eV": -2.74, "lower_mark_eV": -5.3, "upper_mark_eV": -0.7}, "H 1s": {"electrons_per_atom": 0.4, "centre_eV": -7.63, "lower_mark_eV": -9.3, "upper_mark_eV": -4.0}, "P 3p": {"electrons_per_atom": 1.1, "centre_eV": -5.17, "lower_mark_eV": -8.1, "upper_mark_eV": -2.5}, "O 2p": {"electrons_per_atom": 5.0, "centre_eV": -2.87, "lower_mark_eV": -7.3, "upper_mark_eV": -0.5}}, "shares_within_0.3_eV_of_the_valence_band_top_percent": {"O 2p": 78, "Tl 6s": 18, "Tl 6p": 1, "the rest": 2}, "shares_within_0.3_eV_of_the_conduction_band_bottom_percent": {"Tl 6p": 84, "O 2p": 7, "P 3p": 1, "Tl 6s": 1, "the rest": 7}, "shares_of_the_highest_filled_state_percent": {"O 2p": 67, "Tl 6s": 29, "Tl 6p": 1, "P 3p": 1, "the rest": 2}, "shares_of_the_lowest_empty_state_percent": {"Tl 6p": 84, "O 2p": 6, "P 3p": 1, "the rest": 8}}, "structure": {"cell": {"a": 6.498, "b": 4.512, "c": 14.281, "beta": 92.52}, "sites": [["Rb", "2a", 0.2328, 0, 0.1234], ["Tl", "2a", 0.2267, 0.4527, 0.6183], ["H", "2a", 0.0336, 0.9493, 0.7595], ["H", "2a", 0.2671, 0.4931, 0.9315], ["H", "2a", 0.26, 0.9569, 0.4355], ["H", "2a", 0.5172, 0.9575, 0.7352], ["P", "2a", 0.249, 0.5049, 0.3734], ["P", "2a", 0.2789, 0.9569, 0.8727], ["O", "2a", 0.126, 0.8053, 0.7976], ["O", "2a", 0.1104, 0.644, 0.2975], ["O", "2a", 0.1525, 0.2617, 0.4303], ["O", "2a", 0.1691, 0.1977, 0.9247], ["O", "2a", 0.3386, 0.6958, 0.9415], ["O", "2a", 0.329, 0.7556, 0.4437], ["O", "2a", 0.4477, 0.3723, 0.3303], ["O", "2a", 0.4712, 0.0624, 0.8264]], "relaxed_in": "r²SCAN", "starting_structure": "a calculated one from the Materials Project"}, "ground_state": {"method": "r²SCAN", "program": "our DFT code", "energy_above_hull_meV_per_atom": 3, "magnetic_order": "none"}, "notes_on_the_results": {"notes": ["The highest energy at which Rb 4p holds most of the states is −8.09 eV, and the next band begins 0.35 eV above that."]}, "run_times": {"this_property": ["Our DFT code, r²SCAN single point with density of states (32 atoms, 72 k-points, 432-point k-mesh for the density of states): 4.2 min on 16 vCPUs (Intel Xeon)."]}}